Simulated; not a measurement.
{"formula": "Y4AuAsTe2", "space_group": "P2/m", "property": "Mössbauer parameters", "of": {"nucleus": "197Au"}, "method": {"name": "r²SCAN+rVV10", "program": "dft", "known_error": "Those of linear gold(I) were 11 to 38% too small, and those of square-planar gold(III) up to 1.9 mm/s off, most of all where the measured one is near zero."}, "notes": ["Spin–orbit coupling is left out, which can move the gradients at and beside Au and Te. In our tests it moved some heavy elements' by next to nothing, and Bi's in Bi₂Se₃ by over half.", "The line was fitted to shifts from −1.47 to +2.45 mm/s, so one outside that range may be further off."], "values": {"sites": {"Au": {"isomer_shift_mm_per_s": null, "quadrupole_splitting_mm_per_s": -2.37, "Vzz_1e21_V_per_m2": -20.4, "asymmetry": 0.76, "Vzz_axis": "at 71° to its shortest bond (to Y)"}}}, "structure": {"cell": {"a": 7.429, "b": 4.158, "c": 7.415, "beta": 108.69}, "sites": [["Y", "2m", 0.223, 0, 0.7367], ["Y", "2n", 0.2225, 0.5, 0.2412], ["Au", "1a", 0, 0, 0], ["As", "1f", 0, 0.5, 0.5], ["Te", "1e", 0.5, 0.5, 0], ["Te", "1g", 0.5, 0, 0.5]], "relaxed_in": "r²SCAN+rVV10", "starting_structure": "a calculated one from the Alexandria database"}, "ground_state": {"method": "r²SCAN+rVV10", "program": "dft", "energy_above_hull_meV_per_atom": 63, "magnetic_order": "none"}, "notes_on_the_results": {"notes": ["The parameters are for atoms at rest. Velocities are for the γ ray of 77.3 keV. The splitting has the sign of eQVzz, for the ground level's tabulated quadrupole moment Q of +547 mb (Stone, IAEA, INDC(NDS)-0833, 2021).", "At Au the isomer shift comes out as +8.23 mm/s.", "By Löwdin's projections in the DFT code, Au's d orbitals hold 9.55 electrons, and dxy + dx²−y² − (dxz + dyz)/2 − dz² is 0.00, with z along the axis of Vzz. These counts move charge from anions to cations, so they compare only between sites with like neighbours, and to about 0.03 electron. A positive imbalance makes Vzz more positive, but uneven p orbitals, which aren't counted, often outweigh it.", "The isomer shift is against a source in Pt, from the density at the nucleus by a straight line that is fitted to the measured shifts of 12 sites. It misses those by nearly a fifth of their range, so the shift isn't given as a value."]}, "run_times": {"this_property": ["r²SCAN+rVV10 single point with electric field gradients (8 atoms, 1,760 k-points): 35 s on 16 vCPUs (Intel Xeon).", "r²SCAN+rVV10 single point with electric field gradients on a coarser k-mesh as a check (8 atoms, 864 k-points): 3.1 min on 4 vCPUs (Intel Xeon).", "r²SCAN+rVV10 single point (8 atoms, 384 k-points): 17 s on 16 vCPUs (AMD EPYC).", "Together these used 26 vCPU-minutes."]}}